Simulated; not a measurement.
{"formula": "Ba2Re6S11", "space_group": "R-3c", "property": "band gap", "method": {"name": "HSE06, without phonons or spin–orbit coupling, but for the values that name the coupling", "program": "dft", "known_error": "In our tests on 150 semiconductors to which it gave 1 to 4 eV, HSE06 missed the measured gap by 0.3 eV on average, and was up to about 1 eV too narrow in ionic ones."}, "notes": ["HSE06's band edges were sought on its k-mesh, at points where the ground state's bands lie at or near their edges, and where its own levels pointed to a narrower gap. So a place that symmetry doesn't fix is usually taken from those bands, and is only rough.", "The change that spin–orbit coupling makes to the gap is from HSE06 made self-consistent with it.", "HSE06's band edges weren't searched for again with the coupling, so its gap with that may really be narrower.", "In our tests on 16 gaps under 4 eV, HSE06 with the coupling was 0.2 eV narrower than measured on average, and it can be 1 eV narrower in an ionic crystal.", "Coordinates of k are in the reciprocal axes of the conventional cell."], "caution": "The crystal's structure or ground state is in some doubt; see the notes after the results.", "structure": {"cell": {"a": 9.247, "c": 32.119}, "sites": [["Ba", "12c", 0, 0, 0.1884], ["Re", "36f", 0.0216, 0.1721, 0.4664], ["S", "12c", 0, 0, 0.0908], ["S", "18e", 0.7315, 0, 0.25], ["S", "36f", 0.0133, 0.3872, 0.1968]], "relaxed_in": "r²SCAN", "starting_structure": "a measured one from the Crystallography Open Database"}, "values": {"band_gap_eV": 2.06, "gap_type": "indirect", "valence_top_at": "Γ", "conduction_bottom_at": "near k = (0.5, 0, 0.17)", "least_direct_gap_eV": 2.14, "least_direct_gap_at": "near k = (0.06, 0.11, 0.11)", "band_gap_with_spin_orbit_eV": 1.94, "least_direct_gap_with_spin_orbit_eV": 1.97}, "ground_state": {"method": "r²SCAN", "program": "dft", "energy_above_hull_meV_per_atom": 0, "band_gap_eV": 1.57, "band_gap_with_spin_orbit_eV": 1.47, "magnetic_order": "none"}, "notes_on_the_results": {"notes": ["The remaining notes are on the crystal's structure and ground state.", "The ground state's band edges weren't searched for again with spin–orbit coupling, so its gap with that may be too wide."]}, "run_times": {"this_property": ["HSE06 single point with band energies (38 atoms, 16 k-points, bands at 5 k-points): 61 s on 32 vCPUs (AMD EPYC).", "HSE06 single point with band energies (38 atoms, 9 k-points, bands at 2 k-points): 63 s on 16 vCPUs (AMD EPYC).", "HSE06+SOC single point with band energies (38 atoms, 9 k-points, bands at 2 k-points): 5.8 min on 32 vCPUs (AMD EPYC).", "Together these used 3.9 vCPU-hours."]}}